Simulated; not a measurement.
{"formula": "Sc8C4N", "space_group": "R-3m", "property": "magnetic moments under pressure", "method": {"name": "r²SCAN, from cells of slightly less and more volume with the shape and atoms relaxed, at 0 K", "program": "dft", "known_error": "In our tests of r²SCAN on three strongly magnetic metals, the net moment's fall with pressure was within 12% of the measured one in two of them, but three times too small in YFe₂, and in 29 crystals whose d ln m/d ln V was 1 or more, another meta-GGA found no magnetic order in half, and typically differed by a factor of two in the rest."}, "notes": ["The remaining notes are on the crystal's structure and ground state.", "r²SCAN can give a metal moments that are too large, or that the real one lacks, and can choose the wrong order."], "structure": {"cell": {"a": 6.624, "c": 16.251}, "sites": [["Sc", "6c", 0, 0, 0.2607], ["Sc", "18h", 0.1608, 0.8392, 0.589], ["C", "3a", 0, 0, 0], ["C", "9e", 0.5, 0, 0], ["N", "3b", 0, 0, 0.5]], "relaxed_in": "r²SCAN", "starting_structure": "a calculated one from the Alexandria database"}, "values": {"log_moment_slope_with_log_volume": 0.22, "hydrostatic_bulk_modulus_GPa": 110}, "ground_state": {"method": "r²SCAN", "program": "dft", "energy_above_hull_meV_per_atom": 36, "magnetic_order": "ferromagnetic"}, "notes_on_the_results": {"notes": ["With 2% less and more volume (steps of 0.02 in ln V), and the shape and atoms relaxed, in the same magnetic order, the pressure changes by +2.28 and −2.12 GPa, which is a bulk modulus of 110 GPa. Each 1% of volume changes a by 0.30% and c by 0.39%.", "The integral of the spin density's size, which is 0.11 μB per atom, changes by −0.36% when squeezed and by +0.52% when stretched, so d ln m/d ln V is 0.22. The net moment changes by +0.004 and −0.001 μB per formula unit."]}, "run_times": {"this_property": ["r²SCAN relaxation in a fixed cell, 5 runs (13 atoms, 432 k-points, spin-polarised): from 13 s (1 step) to 26 s (3 steps) on 16 vCPUs (AMD EPYC), summing to 1.7 min."]}}